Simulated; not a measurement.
{"formula": "Ba3Ti2VO9", "space_group": "C2/m", "property": "Bader charges", "method": {"name": "r²SCAN+U (U = 1.4 eV on Ti and 1 eV on V), with Bader's analysis of the density", "program": "our DFT code", "known_error": "In our tests on over 100 crystals, our DFT code's and VASP's mean charges of an element differed by 0.01 e in the median, and by about 0.3 e at most, in perchlorates, where our DFT code's match a calculation with all the electrons."}, "notes": ["Sites are numbered by element in the order of the structure's list, and are given only where an element's atoms differ by 0.05 e or more.", "A Bader charge is not an oxidation state: in a salt it's usually smaller, and in an alloy it also counts how the atoms share the space.", "Our own script averages the atoms' charges, and gives any maximum of the density on a bond between two like atoms of a non-metal or metalloid to those atoms.", "The remaining notes are on the crystal's structure and ground state.", "r²SCAN+U can choose the wrong magnetic order, or give one to a crystal that really has none.", "A U can give moments to a compound with one d electron that really has none, as it does the metal SrVO₃, and VO₂, whose ions really pair.", "With a U, an order of the d orbitals can distort a crystal far more than it really does."], "caution": "The crystal's structure or ground state is in some doubt; see the notes after the results.", "structure": {"cell": {"a": 9.744, "b": 5.663, "c": 6.913, "beta": 90.57}, "sites": [["Ba", "2a", 0, 0, 0], ["Ba", "4i", 0.3329, 0, 0.3345], ["Ti", "4i", 0.3378, 0, 0.8335], ["V", "2c", 0, 0, 0.5], ["O", "2b", 0, 0.5, 0], ["O", "4e", 0.25, 0.25, 0], ["O", "4i", 0.1544, 0, 0.6586], ["O", "8j", 0.0875, 0.2549, 0.3312]], "relaxed_in": "r²SCAN+U (U = 1.4 eV on Ti and 1 eV on V)", "starting_structure": "a calculated one from the Alexandria database"}, "values": {"mean_charges_e": {"Ba": 1.58, "Ti": 2.35, "V": 2.2, "O": -1.29}, "charges_of_unlike_sites_e": {"O1": -1.29, "O2": -1.32, "O3": -1.25, "O4": -1.29}, "mean_basin_volumes_Å3": {"Ba": 20.2, "Ti": 7.0, "V": 7.1, "O": 12.1}}, "ground_state": {"method": "r²SCAN+U", "program": "our DFT code", "energy_above_hull_meV_per_atom": 29, "magnetic_order": "antiferromagnetic"}, "notes_on_the_results": {"notes": ["The remaining notes are on the crystal's structure and ground state.", "The crystal's relaxation began in space group P-3m1 with 15 atoms in the primitive cell, and didn't keep that symmetry.", "The lowest calculated mixture of competing phases rests on the fitted energy of V, with which that metal's compounds are usually off by 0.1 eV for each of its atoms, and seldom by over 0.3. Alloys and other metal-rich compounds of V are left out in r²SCAN+U, and one of them might lower the mixture."]}, "run_times": {"this_property": ["Our DFT code, r²SCAN+U single point with Bader charges (30 atoms, 120 k-points, spin-polarised): 1.7 min on 16 vCPUs (AMD EPYC)."]}}